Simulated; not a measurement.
{"fragment": "I", "formula": "I", "covered_by": "I*, 7 in the cell, or 6.0 a nm²", "face": "Al₃Sc(111)", "about": "Part of a network of reactions for the thermal atomic layer deposition of Al3Sc on itself. The slab was cut from the crystal at rev-vdW-DF2's lattice (a = 4.094 Å), and is 7.3 Å thick, with its lowest 50% of atoms held and Al and Sc outermost. In rev-vdW-DF2 it had the lowest surface energy of 9 endings of 5 low-index faces that aren't polar, each in its smallest cell, at chemical potentials midway between those of the film's equilibria with its two neighbouring solids. In rev-vdW-DF2's tests of this slab with Cl, CO and an adatom, a finer k-mesh than the energies' moved an energy of adsorption by up to 0.03 eV (2.3%), a wider cell (where the site was the same) by 0.04 eV (2.8%), and more held layers by 0.11 eV (7.6%), where the percentages are of those energies' mean size.", "method": "Plane-wave PAW DFT in our DFT code. rev-vdW-DF2 made the structures and vibrations, from starts that learned potentials proposed, and r²SCAN+rVV10, optB88-vdW and RPBE are single points on those structures. optB88-vdW is close kin to rev-vdW-DF2, so their agreement shows little. RPBE has no dispersion, so it binds large fragments too weakly, to the slab and to each other. A star marks what is adsorbed. Energies are electronic, with no zero-point energy unless they say so. PET-MAD ran with D3 dispersion. The slab is Al48Sc16, with its lowest 32 atoms held, in a cell of 1.16 nm² by 22.5 Å, with a dipole correction. Its k-mesh is 2×2 shifted for structures and 3×3 shifted for energies, which are extrapolated from a Gaussian smearing of 0.2 eV. Each energy had a search for lower electronic states. rev-vdW-DF2's also tested for a magnet, and the other methods have spin only where it found one. In a bond or a structure the slab's atoms are marked (s) and the layer's (l), and z is from the slab's highest atom under the layer alone. Atoms count as bonded within 1.22 times the sum of their covalent radii plus 0.1 Å, and hollows of different stacking aren't told apart. Wavenumbers are with the slab held still, so by the reduced mass the stretch of a bond to one of its atoms is too low, by up to about half where that atom is much the lighter. The layer is held still too, so the stretch of a heavy atom's bond to one of its light atoms can be several times too low. The layer's copies are spectators, and whatever the equation names is added to them. Every structure has that same count, which stay whole on the slab but are arranged anew, and its energy is taken against the layer alone, as its own search arranged it, which needn't be the lowest way. What is added can squeeze the spectators into the rest of a small cell, which can cost more than on a wide face at this coverage. Only a metal atom that is added, bare or in a complex, may bond to spectators, and not if one of its ligands is their like. Any other bond to one counts as another species, and so as another step. Whether such a layer would form, or last at a process's temperature, isn't tested here.", "the_layer_alone_in_rev-vdW-DF2": {"copies_by_their_bonds": {"I to 2 Al and 1 Sc": 5, "I to 1 Al and 1 Sc": 1, "I to 1 Sc": 1}}, "known_errors": ["Against 9 binding energies of H, O and small molecules on Ru, Rh and Ir, derived from measurements, the mean absolute error was 0.33 eV (29% of the mean size) in rev-vdW-DF2, 0.49 (43%) in r²SCAN+rVV10, 0.33 (29%) in optB88-vdW and 0.29 (25%) in RPBE. In rev-vdW-DF2, all of them were too strong. RPBE's error is mostly that of NH₃ and two alkanes, which it binds too weakly or not at all. In rev-vdW-DF2, 7 differences between them of over 0.2 eV (0.61 on average) were 25% off, and 100% had the right sign. So rev-vdW-DF2 missed our pass mark (0.2 eV and 25%, with differences under 50% off and 85% right in sign). Trends between faces are barely tested. No measured case had a halogen, a precursor or a large ligand, or was on Mo or a compound.", "That check is of clean faces. Among spectators only two values were checked, water's binding among O on Ru and CO's barrier to burning among O on Rh (with 0.44 of a layer, against the measured 0.5), and the mean absolute error was 0.18 eV (20% of the mean size) in rev-vdW-DF2, 0.33 (37%) in r²SCAN+rVV10, 0.18 (21%) in optB88-vdW and 0.27 (30%) in RPBE. These are too few for a pass.", "A lower arrangement may exist. A fragment that is no step's reactant has seldom had such a start.", "Of 161 random states and tops on covered faces, a search twice as long from another seed found one lower by over 0.1 eV for 29 (18%), by 1.12 eV at most, and only a higher one for 25. It found one for 1 of the 2 that had none.", "In 14 random cases with no spin in the narrower cells, VASP's r²SCAN+rVV10 gave the saddles' heights over their two ends within 0.008 eV of this program's on average (1.0% of their mean size), and 0.04 eV at worst."], "search": "The learned potential PET-MAD relaxed 64 starts, and then 32 changes to the lowest. Some were set aside, as it bonded to a spectator (3 starts). Another learned potential relaxed the lowest again. DFT relaxed 3 of the proposed structures.", "reaction": "I(g) → I*", "its_energy_eV": {"covered": {"rev-vdW-DF2": -2.31, "r²SCAN+rVV10": -2.36, "optB88-vdW": -2.21, "RPBE": -1.38, "range": "0.98 eV, 47% of their mean size (0.15 eV without RPBE)", "signs": "agree"}, "clean": {"rev-vdW-DF2": -3.06, "r²SCAN+rVV10": -3.1, "optB88-vdW": -3.06, "RPBE": -2.51}}, "rise_from_the_clean_face_eV": {"rev-vdW-DF2": 0.75, "r²SCAN+rVV10": 0.74, "optB88-vdW": 0.85, "RPBE": 1.13, "range": "0.39 eV, 45% of their mean size (0.11 eV without RPBE)", "signs": "agree"}, "in_rev-vdW-DF2": {"bonded": "I to 2 Al and 1 Sc", "bonded_on_the_clean_face": "I to 2 Al and 1 Sc", "bonds_to_the_slab_Å": {"I1–Al(s)": [2.81, 2.99], "I1–Sc(s)": [2.98]}, "bader_charge_e": -0.64, "work_function_eV": {"the_layer_alone": 4.71, "with_it": 4.51}, "wavenumbers_cm-1": "58 84 102", "to_the_nearest_spectators_Å": ["I1–I(l) 3.72", "I1–I(l) 3.76", "I1–I(l) 3.91"], "structure_Å": "I1 0.00 0.00 2.22; Sc(s) -1.74 -0.66 -0.11; Al(s) 1.18 -0.82 -0.19; Al(s) -0.31 1.86 -0.11; I(l) -3.53 -1.16 2.29; I(l) 3.58 1.13 2.29; I(l) -0.63 3.85 2.29"}, "run_times": ["a search for a fragment's layers with the learned potential PET-MAD (76 atoms): 1,589 s on 16 vCPUs (AMD EPYC).", "anneals by molecular dynamics, and relaxations with a learned potential, and not DFT, 2 runs (71 to 72 atoms): 84 to 142 s each on one shared H100.", "relaxations with a learned potential, and not DFT, 3 runs (71 to 72 atoms): 1 to 2 s each on one shared H100.", "rev-vdW-DF2 relaxation of a slab in our DFT code, 10 runs (71 to 72 atoms): 27 to 136 s each on 16 vCPUs (AMD EPYC, Intel Xeon).", "rev-vdW-DF2 single point on a slab in our DFT code, with a search for lower electronic states, 4 runs (71 to 72 atoms): 13 to 331 s each on 16 vCPUs (AMD EPYC, Intel Xeon).", "a search for a fragment's poses with the learned potential PET-MAD (65 atoms): 50 s on 16 vCPUs (AMD EPYC).", "a search for a fragment's poses among spectators with the learned potential PET-MAD (72 atoms): 358 s on 16 vCPUs (Intel Xeon).", "r²SCAN+rVV10 single point on a slab in our DFT code, with a search for lower electronic states, 2 runs (71 to 72 atoms): 80 to 102 s each on 16 vCPUs (AMD EPYC).", "optB88-vdW single point on a slab in our DFT code, with a search for lower electronic states, 2 runs (71 to 72 atoms): 37 to 99 s each on 16 vCPUs (AMD EPYC, Intel Xeon).", "RPBE single point on a slab in our DFT code, with a search for lower electronic states, 2 runs (71 to 72 atoms): 32 to 54 s each on 16 vCPUs (AMD EPYC, Intel Xeon).", "rev-vdW-DF2 force constants of an adsorbate by finite differences in our DFT code (72 atoms): 42 s on 16 vCPUs (AMD EPYC)."]}